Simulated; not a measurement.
{"formula": "Pb4O(BO3)(PO4)", "space_group": "P2_1/c", "property": "electric field gradients and quadrupole couplings", "method": {"name": "r²SCAN", "program": "dft", "known_error": "In our tests on 74 crystals, 83 quadrupole couplings of various elements lay typically 10% from the measured ones, and within 25% four times in five, though small ones can be far off."}, "notes": ["The gradients are for atoms at rest. Vzz is the tensor's principal value of largest size. A coupling is the size of eQVzz/h, for the isotope's tabulated quadrupole moment Q (Stone, IAEA, INDC(NDS)-0833, 2021). A site's number counts its element's sites in the structure's order.", "Spin–orbit coupling is left out, which can move the gradients at and beside Pb. In our tests it moved some heavy elements' by next to nothing, and Bi's in Bi₂Se₃ by over half.", "We haven't compared a gradient at Pb1, Pb2, Pb3 and Pb4 with measurement, so the known error doesn't cover it.", "The remaining notes are on the crystal's structure and ground state.", "The gap in r²SCAN is typically 20 to 30% too narrow, by our tests.", "With spin–orbit coupling a gap in r²SCAN is usually too narrow, so it needn't be nearer the real one than the gap without."], "caution": "Some of these results are doubtful; see the notes after them.", "values": {"sites": {"Pb1": {"Vzz_1e21_V_per_m2": -19.9, "asymmetry": 0.56}, "Pb2": {"Vzz_1e21_V_per_m2": -43.4, "asymmetry": 0.31}, "Pb3": {"Vzz_1e21_V_per_m2": -31.0, "asymmetry": 0.56}, "Pb4": {"Vzz_1e21_V_per_m2": 16.6, "asymmetry": 0.63}, "B": {"Vzz_1e21_V_per_m2": 2.67, "asymmetry": 0.11, "Vzz_axis": "at 90° to its shortest bond (to O)", "isotope": "11B", "quadrupole_coupling_size_MHz": 2.62, "highest_NQR_line_MHz": 1.31}, "P": {"Vzz_1e21_V_per_m2": 0.34, "asymmetry": 0.76}, "O1": {"Vzz_1e21_V_per_m2": -6.39, "asymmetry": 0.49, "isotope": "17O", "quadrupole_coupling_size_MHz": 3.96, "highest_NQR_line_MHz": 1.14}, "O2": {"Vzz_1e21_V_per_m2": -5.43, "asymmetry": 0.77, "isotope": "17O", "quadrupole_coupling_size_MHz": 3.36, "highest_NQR_line_MHz": 0.923}, "O3": {"Vzz_1e21_V_per_m2": -5.3, "asymmetry": 0.6, "isotope": "17O", "quadrupole_coupling_size_MHz": 3.28, "highest_NQR_line_MHz": 0.927}, "O4": {"Vzz_1e21_V_per_m2": 1.45, "asymmetry": 0.88, "isotope": "17O", "quadrupole_coupling_size_MHz": 0.896, "highest_NQR_line_MHz": 0.242}, "O5": {"Vzz_1e21_V_per_m2": 7.62, "asymmetry": 0.22, "isotope": "17O", "quadrupole_coupling_size_MHz": 4.72, "highest_NQR_line_MHz": 1.4}, "O6": {"Vzz_1e21_V_per_m2": 7.48, "asymmetry": 0.18, "isotope": "17O", "quadrupole_coupling_size_MHz": 4.63, "highest_NQR_line_MHz": 1.38}, "O7": {"Vzz_1e21_V_per_m2": 7.73, "asymmetry": 0.14, "isotope": "17O", "quadrupole_coupling_size_MHz": 4.79, "highest_NQR_line_MHz": 1.43}, "O8": {"Vzz_1e21_V_per_m2": 8.65, "asymmetry": 0.22, "isotope": "17O", "quadrupole_coupling_size_MHz": 5.35, "highest_NQR_line_MHz": 1.59}}}, "structure": {"cell": {"a": 10.202, "b": 7.029, "c": 13.004, "beta": 112.93}, "sites": [["Pb", "4e", 0.0465, 0.1966, 0.4247], ["Pb", "4e", 0.2594, 0.0086, 0.7938], ["Pb", "4e", 0.2724, 0.5085, 0.7688], ["Pb", "4e", 0.3662, 0.7278, 0.0674], ["B", "4e", 0.0398, 0.7396, 0.3585], ["P", "4e", 0.3974, 0.2503, 0.1031], ["O", "4e", 0.0251, 0.126, 0.5983], ["O", "4e", 0.0347, 0.0973, 0.2123], ["O", "4e", 0.1851, 0.7484, 0.8859], ["O", "4e", 0.2098, 0.7202, 0.1639], ["O", "4e", 0.2941, 0.0821, 0.0917], ["O", "4e", 0.3242, 0.1093, 0.5055], ["O", "4e", 0.4323, 0.1417, 0.7141], ["O", "4e", 0.4627, 0.6767, 0.4022]], "relaxed_in": "r²SCAN", "starting_structure": "a measured one from the Crystallography Open Database"}, "ground_state": {"method": "r²SCAN", "program": "dft", "energy_above_hull_meV_per_atom": 0, "magnetic_order": "none"}, "notes_on_the_results": {"notes": ["Among the atoms of B, Vzz lies along 2 different directions.", "By Löwdin's projections, B's p orbital along the axis of Vzz holds 0.53 electrons, and the two across it 0.64 each on average. These counts move charge from anions to cations, so they compare only between sites with like neighbours, and to about 0.03 electron. In our tests an imbalance of under 0.2 electron followed the gradient poorly.", "Where the asymmetry is near 1, Vzz's sign and axis say little.", "The remaining notes are on the crystal's structure and ground state.", "The ground state's band edges weren't searched for again with spin–orbit coupling, so its gap with that may be too wide."]}, "run_times": {"this_property": ["r²SCAN single point with electric field gradients (56 atoms, 50 k-points): 36 s on 16 vCPUs (AMD EPYC).", "r²SCAN single point (56 atoms, 50 k-points): 57 s on 16 vCPUs (AMD EPYC).", "Together these used 25 vCPU-minutes."]}}